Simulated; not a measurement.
{"formula": "NiSc2GeO6", "space_group": "R3", "property": "electric field gradients and quadrupole couplings", "method": {"name": "r²SCAN+U (U = 2.4 eV on Ni)", "program": "our DFT code", "known_error": "In our tests on 74 crystals, none a known magnet or with a U, 83 quadrupole couplings lay typically 10% from the measured ones, but small ones can be far off, and in four salts with nearly degenerate d orbitals Fe's Mössbauer splittings were mostly 1.6 to 3 times too large."}, "notes": ["The gradients are for atoms at rest. Vzz is the tensor's principal value of largest size. A coupling is the size of eQVzz/h, for the isotope's tabulated quadrupole moment Q (Stone, IAEA, INDC(NDS)-0833, 2021). A site's number counts its element's sites in the structure's order.", "The gradient at Ni is less sure than the known error says. In our repeats of gradients over 0.3 × 10²¹ V/m² that passed our other checks, our DFT code's and VASP's sizes differed by over a quarter at 17 of 48 sites of Ni and 12 of 44 of Ir, against 4% of all others.", "The gradients are those of the magnetic state, whose order, uneven filling of the orbitals or slight distortion can give a site a gradient or an asymmetry that the structure's symmetry forbids. Where it makes a site's atoms differ, the largest is given. An NQR line leaves out the hyperfine field of that order, which would split it.", "The remaining notes are on the crystal's structure and ground state.", "In our tests on oxides of divalent Mn or Ni, the gap in r²SCAN with a U was mostly too narrow, by up to 1.8 eV.", "r²SCAN+U can choose the wrong magnetic order, or give one to a crystal that really has none."], "structure": {"cell": {"a": 5.161, "c": 13.723}, "sites": [["Ni", "3a", 0, 0, 0], ["Sc", "3a", 0, 0, 0.2118], ["Sc", "3a", 0, 0, 0.713], ["Ge", "3a", 0, 0, 0.5048], ["O", "9b", -0.0001, 0.3719, 0.7711], ["O", "9b", 0.0153, 0.7204, 0.5978]], "relaxed_in": "r²SCAN+U (U = 2.4 eV on Ni)", "starting_structure": "a calculated one from the Alexandria database"}, "values": {"sites": {"Ni": {"Vzz_1e21_V_per_m2": -0.022, "asymmetry": 0.0, "isotope": "61Ni", "quadrupole_coupling_size_MHz": 0.087, "highest_NQR_line_MHz": 0.043}, "Sc1": {"Vzz_1e21_V_per_m2": 4.17, "asymmetry": 0.0, "Vzz_axis": "along c", "isotope": "45Sc", "quadrupole_coupling_size_MHz": 22.2, "highest_NQR_line_MHz": 4.75}, "Sc2": {"Vzz_1e21_V_per_m2": 1.78, "asymmetry": 0.0, "Vzz_axis": "along c", "isotope": "45Sc", "quadrupole_coupling_size_MHz": 9.45, "highest_NQR_line_MHz": 2.03}, "Ge": {"Vzz_1e21_V_per_m2": 0.72, "asymmetry": 0.0, "isotope": "73Ge", "quadrupole_coupling_size_MHz": 3.39, "highest_NQR_line_MHz": 0.565}, "O1": {"Vzz_1e21_V_per_m2": 7.66, "asymmetry": 0.21, "isotope": "17O", "quadrupole_coupling_size_MHz": 4.74, "highest_NQR_line_MHz": 1.41}, "O2": {"Vzz_1e21_V_per_m2": 6.32, "asymmetry": 0.11, "isotope": "17O", "quadrupole_coupling_size_MHz": 3.91, "highest_NQR_line_MHz": 1.17}}}, "ground_state": {"method": "r²SCAN+U", "program": "our DFT code", "energy_above_hull_meV_per_atom": 67, "magnetic_order": "antiferromagnetic"}, "run_times": {"this_property": ["Our DFT code, r²SCAN+U single point with electric field gradients (20 atoms, 196 k-points, spin-polarised): 17 s on 16 vCPUs (AMD EPYC)."]}}